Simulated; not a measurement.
{"formula": "RbPbSnBr5", "space_group": "C2/c", "property": "orbital make-up of the electronic states", "method": {"name": "r²SCAN+rVV10, with Löwdin's projections of the states", "program": "our DFT code", "known_error": "In our tests on 61 crystals, our DFT code and VASP agreed within 0.05 eV on a centre and 1 point on a share nine times in ten, but another choice of orbitals often changes a share by 10 to 60% of itself, and typically moves a centre by 0.1 eV, or by 0.3 for an early metal's d and 0.7 for a metal's p."}, "notes": ["Our DFT code projects the states on free atoms' orbitals, made orthogonal by Löwdin's method, and our own script averages over energy, so counts and shares are approximate.", "A shell's centre is the mean energy of the middle 80% of its filled states, over all its element's atoms, and its marks are the means around their 10% and 90% points. Its count includes its share of the bonds, so a formally empty shell has one too.", "Energies are from the valence-band top, and states are counted down to −17 eV. A shell may have gaps between its marks, so its centre is a mean and needn't be a level. Weight in a distant band can pull a mark far out, and the centre too.", "The shares of the highest filled and the lowest empty state are means over any states that are degenerate with them. Those within 0.3 eV can differ, since a flatter band nearby can outweigh that state.", "The rest of the states lies in shells that aren't named, such as most elements' outer s, or in no orbital, as between the atoms. Most metals' empty p shells aren't projected on, so their neighbours' counts and shares take in part of that weight.", "These states are calculated without spin–orbit coupling, which would split Br 4p, Pb 6p, Rb 4p and Sn 5p.", "The remaining notes are on the crystal's structure and ground state.", "Without spin–orbit coupling, the gap in r²SCAN+rVV10 of a halide of Tl or Pb is typically about 10% too narrow.", "With spin–orbit coupling a gap in r²SCAN+rVV10 is usually too narrow, so it needn't be nearer the real one than the gap without."], "values": {"filled_shells": {"Rb 4p": {"electrons_per_atom": 6.0, "centre_eV": -9.85, "lower_mark_eV": -9.9, "upper_mark_eV": -9.8}, "Pb 6s": {"electrons_per_atom": 2.0, "centre_eV": -6.86, "lower_mark_eV": -8.2, "upper_mark_eV": -1.1}, "Pb 6p": {"electrons_per_atom": 1.4, "centre_eV": null, "lower_mark_eV": null, "upper_mark_eV": -1.9}, "Sn 5s": {"electrons_per_atom": 1.9, "centre_eV": -4.78, "lower_mark_eV": -7.4, "upper_mark_eV": -0.1}, "Sn 5p": {"electrons_per_atom": 1.5, "centre_eV": null, "lower_mark_eV": null, "upper_mark_eV": -1.3}, "Br 4p": {"electrons_per_atom": 5.5, "centre_eV": -1.94, "lower_mark_eV": -3.5, "upper_mark_eV": -0.8}}, "shares_within_0.3_eV_of_the_valence_band_top_percent": {"Br 4p": 70, "Sn 5s": 22, "Sn 5p": 4, "Pb 6s": 2, "Pb 6p": 1, "the rest": 1}, "shares_within_0.3_eV_of_the_conduction_band_bottom_percent": {"Pb 6p": 61, "Sn 5p": 16, "Br 4p": 11, "the rest": 12}, "shares_of_the_highest_filled_state_percent": {"Br 4p": 71, "Sn 5s": 22, "Sn 5p": 4, "Pb 6s": 2, "the rest": 1}, "shares_of_the_lowest_empty_state_percent": {"Pb 6p": 43, "Sn 5p": 31, "Br 4p": 12, "the rest": 14}}, "structure": {"cell": {"a": 10.768, "b": 11.817, "c": 10.433, "beta": 113.21}, "sites": [["Rb", "4e", 0, 0.0932, 0.25], ["Pb", "4c", 0.25, 0.25, 0], ["Sn", "4e", 0, 0.5075, 0.25], ["Br", "4e", 0, 0.8048, 0.25], ["Br", "8f", 0.0199, 0.3415, 0.0739], ["Br", "8f", 0.2068, 0.0129, 0.0861]], "relaxed_in": "r²SCAN+rVV10", "starting_structure": "a calculated one from the Alexandria database"}, "ground_state": {"method": "r²SCAN+rVV10", "program": "our DFT code", "energy_above_hull_meV_per_atom": 81, "magnetic_order": "none"}, "notes_on_the_results": {"notes": ["Part of Pb 6p lies far down, among the s bands, which pull its lower mark down to −14.2 eV, and can pull its centre too, which comes out at −4.08 eV, so neither is given as a value.", "Part of Sn 5p lies far down, among the s bands, which pull its lower mark down to −13.9 eV, and can pull its centre too, which comes out at −3.91 eV, so neither is given as a value.", "The highest energy at which Rb 4p holds most of the states is −9.82 eV, and the next band begins 1.95 eV above that."]}, "run_times": {"this_property": ["Our DFT code, r²SCAN+rVV10 single point with density of states (16 atoms, 48 k-points, 384-point k-mesh for the density of states): 85 s on 16 vCPUs (Intel Xeon)."]}}